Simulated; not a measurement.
{"formula": "Cd4TeSeS2", "space_group": "I-42m", "property": "band gap", "method": {"name": "HSE06, without phonons or spin–orbit coupling, but for the values that name the coupling", "program": "dft", "known_error": "In our tests on 150 semiconductors to which it gave 1 to 4 eV, HSE06 missed the measured gap by 0.3 eV on average, and was up to about 1 eV too narrow in ionic ones."}, "notes": ["The change that spin–orbit coupling makes to the gap is from HSE06 made self-consistent with it.", "In our tests on 16 gaps under 4 eV, HSE06 with the coupling was 0.2 eV narrower than measured on average, and it can be 1 eV narrower in an ionic crystal."], "structure": {"cell": {"a": 6.087, "c": 12.115}, "sites": [["Cd", "8i", 0.2391, 0.2391, 0.3644], ["Te", "2a", 0, 0, 0], ["Se", "2b", 0, 0, 0.5], ["S", "4d", 0, 0.5, 0.25]], "relaxed_in": "r²SCAN+rVV10", "starting_structure": "a calculated one from the Alexandria database"}, "values": {"band_gap_eV": 1.59, "gap_type": "direct", "valence_top_at": "Γ", "conduction_bottom_at": "Γ", "least_direct_gap_eV": 1.59, "band_gap_with_spin_orbit_eV": 1.43, "least_direct_gap_with_spin_orbit_eV": 1.43}, "ground_state": {"method": "r²SCAN+rVV10", "program": "dft", "energy_above_hull_meV_per_atom": 24, "band_gap_eV": 1.09, "band_gap_with_spin_orbit_eV": 0.95, "magnetic_order": "none"}, "run_times": {"this_property": ["HSE06 single point, 2 runs (8 atoms): 13 s (16 k-points) and 31 s (75 k-points) on 16 vCPUs (AMD EPYC).", "HSE06+SOC single point (8 atoms, 16 k-points): 68 s on 16 vCPUs (Intel Xeon).", "Together these used 30 vCPU-minutes."]}}